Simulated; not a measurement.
{"formula": "Ba3MgSn2O9", "space_group": "P-3m1", "property": "Bader charges", "method": {"name": "r²SCAN, with Bader's analysis of the density", "program": "our DFT code", "known_error": "In our tests on over 100 crystals, our DFT code's and VASP's mean charges of an element differed by 0.01 e in the median, and by about 0.3 e at most, in perchlorates, where our DFT code's match a calculation with all the electrons."}, "notes": ["Sites are numbered by element in the order of the structure's list, and are given only where an element's atoms differ by 0.05 e or more.", "A Bader charge is not an oxidation state: in a salt it's usually smaller, and in an alloy it also counts how the atoms share the space.", "Our own script averages the atoms' charges, and gives any maximum of the density on a bond between two like atoms of a non-metal or metalloid to those atoms.", "Electrons between the atoms, as in an electride, count as an atom's unless the density has a maximum there.", "The values leave out spin–orbit coupling.", "The remaining notes are on the crystal's structure and ground state.", "r²SCAN can give a metal moments that are too large, or that the real one lacks, and can choose the wrong order."], "caution": "The crystal's structure or ground state is in some doubt; see the notes after the results.", "values": {"mean_charges_e": {"Ba": 1.59, "Mg": 1.77, "Sn": 2.56, "O": -1.3}, "charges_of_unlike_sites_e": {"O1": -1.36, "O2": -1.26}, "mean_basin_volumes_Å3": {"Ba": 21.9, "Mg": 4.6, "Sn": 9.5, "O": 13.6}}, "structure": {"cell": {"a": 5.816, "c": 7.243}, "sites": [["Ba", "1a", 0, 0, 0], ["Ba", "2d", "1/3", "2/3", 0.3402], ["Mg", "1b", 0, 0, 0.5], ["Sn", "2d", "1/3", "2/3", 0.835], ["O", "3e", 0.5, 0, 0], ["O", "6i", 0.168, 0.832, 0.669]], "relaxed_in": "r²SCAN", "starting_structure": "a calculated one from the Alexandria database"}, "ground_state": {"method": "r²SCAN", "program": "our DFT code", "energy_above_hull_meV_per_atom": 110, "magnetic_order": "ferromagnetic", "kind_of_order_is_decided_in_this_method": false}, "notes_on_the_results": {"notes": ["The remaining notes are on the crystal's structure and ground state.", "The magnetic order is undecided, since the lowest states are too close to rank with confidence.", "The ground state's Fermi level lies about 0.4 eV below a gap of about 3.0 eV, with 2 holes between them for every 15 atoms. The crystal's carriers and moments are those of holes in its anions' p bands. A functional without exact exchange spreads such holes too far, and so can a hybrid on the same symmetric structure. A real crystal would probably trap them, on single anions or in bonds between two, and not be a magnetic metal."]}, "run_times": {"this_property": ["Our DFT code, r²SCAN single point with Bader charges (15 atoms, 486 k-points, spin-polarised): 30 s on 16 vCPUs (AMD EPYC)."]}}